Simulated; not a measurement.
{"formula": "Ta4Nb3Co6", "space_group": "R-3m", "property": "magnetic ground state among collinear orders", "method": {"name": "r²SCAN", "program": "dft", "known_error": "On metals of V to Ni other than oxides and halides in our tests, it told rightly whether a magnet has a net moment or is an antiferromagnet in 82 of 96, made strong magnets' net moments 14% too large on average, and gave moments to 13 of 22 that have no magnetic order. Its competing phases and elements may have used any of our builds. Put on one zero, their energies agreed within 0.13 meV per atom in nine of ten, but about one magnetic run in fifty ended in another state."}, "notes": ["The moments are spins alone, and a site's is that within a sphere whose radius is about 0.4 of its atom's shortest bond.", "A label such as Ta2 counts that element's sites, in the structure's order.", "The values with spin–orbit coupling rest on a further run, with no atom moved and the spins started along c. All the others leave it out.", "Moments that are too large can reverse the polarisation's sign, as they do in iron.", "r²SCAN puts the magnetic metals Cr, Fe and Co too low in energy beside many of their compounds, so one that has been made can seem unstable, most of all where that element is among its competing phases.", "In our tests r²SCAN made most magnetic metals' net moments too large, a few by over half. A weak moment can be several times too large, and even a large one may not be real."], "caution": "Some of these results are doubtful; see the notes after them.", "values": {"magnetic_order": "ferrimagnetic", "kind_of_order_is_decided_in_this_method": false, "net_moment_μB_per_formula_unit": 1.08, "magnetisation_T": 0.068, "site_moments_μB": {"Ta2": 0.04, "Nb1": -0.04, "Co": [0.77, -0.93]}, "spin_polarisation_at_fermi_level_percent": -6, "with_spin_orbit": {"sizes_of_spin_moments_μB": {"Co": {"from": 0.77, "to": 0.9}}, "net_spin_moment_μB_per_formula_unit": 1.12}, "without_it_on_the_same_k_points": {"sizes_of_spin_moments_μB": {"Co": {"from": 0.78, "to": 0.92}}, "net_spin_moment_μB_per_formula_unit": 1.14}, "list_of_orders": [{"order": "spins opposed in 2/3 of the Co–Co pairs at 2.41 Å, none at 2.54 Å, 7/9 at 4.29 Å and 1/3 at 4.59 Å", "energy_meV_per_magnetic_atom": -6.5}, {"order": "the ground state's order (spins opposed in 2/3 of the Co–Co pairs at 2.41 Å, 2/3 at 2.54 Å, 2/3 at 4.29 Å and none at 4.59 Å)", "energy_meV_per_magnetic_atom": -3.8}, {"order": "spins opposed in 2/3 of the Co–Co pairs at 2.41 Å, 2/3 at 2.54 Å, 2/3 at 4.29 Å and 1/3 at 4.59 Å (0.4 to 0.7 μB on Co)", "energy_meV_per_magnetic_atom": -3.7}, {"order": "spins opposed in 2/3 of the Co–Co pairs at 2.41 Å, 2/3 at 2.54 Å, 5/9 at 4.29 Å and all at 4.59 Å (0.5 μB on Co)", "energy_meV_per_magnetic_atom": -1.0}, {"order": "no moments", "energy_meV_per_magnetic_atom": 0}]}, "structure": {"cell": {"a": 4.963, "c": 25.958}, "sites": [["Ta", "6c", 0, 0, 0.1654], ["Ta", "6c", 0, 0, 0.3471], ["Nb", "3a", 0, 0, 0], ["Nb", "6c", 0, 0, 0.4514], ["Co", "18h", 0.1623, 0.8377, 0.7446]], "relaxed_in": "r²SCAN", "starting_structure": "a calculated one from the Open Quantum Materials Database"}, "ground_state": {"method": "r²SCAN", "program": "dft", "energy_above_hull_meV_per_atom": 54}, "notes_on_the_results": {"notes": ["By their coarse meshes of k-points, the list's energies can be several meV off.", "The polarisation is averaged over about 0.1 eV, and is negative since it favours the minority spin.", "Another structure of this formula, one from OQMD in space group R-3m too but with its atoms arranged differently, lies 9 meV per atom below the crystal.", "The magnetic order is undecided, since the lowest states are too close to rank with confidence. One of them has opposed spins and no net moment, and the values are for another. Spins are opposed in 2/3 of the Co–Co pairs at 2.42 Å and in 2/3 at 2.55 Å. DFT often gives a metal weak moments that the real one lacks, so this one's may not be real.", "This is the lowest state found from 13 collinear starts. The list's distances and energies, per Co, are from rougher runs with fewer k-points, on the structure relaxed from parallel spins. With the two compared states relaxed and with the full k-points, this state lies 7.8 meV per Co below the state without moments. The order that is lowest in the list ends 0.1 meV per Co above this one.", "In its magnetic order, a distortion strains the crystal by up to 0.8%, which is averaged out in the structure that is given."]}}